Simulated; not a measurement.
{"formula": "Bi4V2O11", "space_group": "Cm", "property": "point defect", "of": {"defect": "interstitial H"}, "method": {"name": "HSE06 supercell at one k-point, with the atoms held where r²SCAN left them after a search in PBEsol, and corrected for its size", "program": "VASP 6.6.1, with our DFT code for the band gap and the permittivities, and pydefect 0.10.1 for the correction", "known_error": "This sort of defect wasn't checked systematically, but donors' levels deeper than 0.1 eV were 0.3 eV from measured ones on average, and anion vacancies' 0.5 eV."}, "notes": ["Charges from +1 to −3 were calculated, in a supercell of 68 atoms whose images lie 9.9 Å apart. There, at one mean-value k-point, away from Γ, VASP relaxed 18 defect structures with PBEsol, and then, with r²SCAN, the best at each charge that the defect held. A relaxation stops, often at its first step in the second functional, once it is predicted to gain under 4 meV more in the first or 8 meV in the second, and that gain is counted. One that runs out of steps may have up to 50 meV left. The size correction (after Kumagai and Oba) uses a static permittivity of 29 to 44 by axis.", "The study in r²SCAN has these doubts. A charge more negative than −1 would be unusual for this defect, and isn't counted. Its last electrons may be trapped on the host's atoms beside it. Whether a charge more negative than 0 is stable isn't known, since that turns on an energy that this method can't give. The hybrid ran only on its structures, so a level beside a charge of −2 isn't settled here either.", "Each charge's spin was chosen at a k-point that splits degenerate levels, and in PBEsol unless another came close there, so a higher one may be the true one. Only its likeliest places were calculated, so a lower one may have been missed. Only the nearest neighbours are listed, so longer bonds may be left out.", "In such a compound of Bi and V, HSE06's gap may be too wide as well as too narrow, and the levels' depths err with it.", "The remaining notes are on the crystal's structure and ground state.", "With spin–orbit coupling a gap in r²SCAN is usually too narrow, so it needn't be nearer the real one than the gap without."], "caution": "Some of these results are doubtful; see the notes after them.", "structure": {"cell": {"a": 5.68, "b": 15.153, "c": 5.63, "beta": 92.21}, "sites": [["Bi", "4b", 0, 0.1612, 0], ["Bi", "4b", 0.0706, 0.3238, 0.4774], ["V", "2a", 0.0725, 0, 0.5125], ["V", "2a", 0.502, 0, 0.9422], ["O", "2a", 0.2795, 0, 0.119], ["O", "2a", 0.3731, 0, 0.6435], ["O", "2a", 0.9185, 0, 0.7546], ["O", "4b", 0.132, 0.3988, -0.0022], ["O", "4b", 0.3007, 0.2471, 0.2246], ["O", "4b", 0.3202, 0.2501, 0.7071], ["O", "4b", 0.4914, 0.4023, 0.3817]], "relaxed_in": "r²SCAN", "starting_structure": "a calculated one from the Alexandria database"}, "values": {"host_band_gap_eV": 3.69, "stable_charges": [1, 0], "further_charges_may_be_stable": true, "transition_levels": [{"charges": "+1/0", "above_valence_band_eV": 2.55, "below_conduction_band_eV": 1.15}]}, "ground_state": {"method": "r²SCAN", "program": "our DFT code", "energy_above_hull_meV_per_atom": 17, "magnetic_order": "none"}, "notes_on_the_results": {"notes": ["The perfect crystal gains by a distortion that a defect or a carrier set off in another calculation, so it is probably unstable at 0 K, and these numbers are for the undistorted form.", "VASP then ran HSE06 on six of the defect's structures and on the perfect cell, with the atoms held. Those are the states that were stable in r²SCAN or might become so, and the hybrid hasn't tested any other charge. The valence-band top is the perfect cell's highest level, moved by r²SCAN's step from its k-point to the true top, and the gap of 3.7 eV is HSE06's by our DFT code. These values leave out spin–orbit coupling, which narrows the ground state's gap by 0.18 eV.", "At a charge of −1 it was run only without spin, between two states that have spin. So a lower state there may have been missed, and the level that skips it isn't settled.", "As the Fermi level rises through the gap, the defect's charge seems to go from +1 to 0, then −2, then −3. (+1/0) lies 2.55 eV above the valence-band top and 1.15 eV below the conduction-band bottom. (0/−2) isn't settled, and came out 3.11 eV above the valence-band top and 0.58 eV below the conduction-band bottom. It takes more than one electron at once (negative U), and there the charge −1 lies 0.45 eV higher. (−2/−3) isn't settled, and came out 3.20 eV above the valence-band top and 0.49 eV below the conduction-band bottom.", "Counting from the valence-band top, the study from r²SCAN's energies, in the same gap, has (+1/0) at 2.79 eV; (0/−2) at 3.02 eV; (−2/−3) at 3.10 eV. Not all of that study's levels are settled.", "At a charge of +1, it has 1 O at 1.01 Å. At a charge of 0, with one unpaired electron and 85% of the atoms' spin on one V, it has 1 O at 1.01 Å. At a charge of −2, with one unpaired electron and 86% of the atoms' spin on one V, it has 1 V at 1.63 Å. At a charge of −3, with two unpaired electrons and 78% of the atoms' spin on two V, it has 1 V at 1.64 Å.", "At a charge of −3, HSE06 leaves a force of 1.8 eV/Å, net of any in the perfect cell, on an atom, so that state might gain up to some tenths of an eV by relaxing.", "At a charge of −1 and −3 at least one starting structure didn't settle, or rearranged the whole cell, and is left out.", "The remaining notes are on the crystal's structure and ground state.", "The crystal's relaxation moved far from the starting structure.", "Such an estimate is often off by about 10 meV per atom. The estimate rests on a structure that a learned potential relaxed, and DFT didn't.", "Another structure of this formula, one from the Materials Project in space group P2_1/c, lies 11 meV per atom below the crystal.", "Without spin–orbit coupling, a wide gap in r²SCAN of an oxide of Bi is typically within about 10% of the measured edge of absorption."]}, "run_times": {"this_property": ["Our DFT code, r²SCAN single point (17 atoms, 36 k-points): 12 s on 4 vCPUs (AMD EPYC).", "Our DFT code, HSE06 single point with band energies (17 atoms, 36 k-points, bands at 4 k-points): 94 s on 16 vCPUs (AMD EPYC).", "Our DFT code, r²SCAN single point with band energies (17 atoms, 90 k-points, bands at 4 k-points): 34 s on 4 vCPUs (AMD EPYC).", "Our DFT code, r²SCAN DFPT Γ-point phonons, permittivity and Born charges with their ground state (17 atoms, 75 k-points, further k-points of its own for the field's response): 86 s on 16 vCPUs (AMD EPYC).", "pydefect, finite-size charge corrections, 31 runs: 2 to 3 s each on 4 vCPUs (AMD EPYC), summing to 72 s.", "Its runs, timed or not, include those on the perfect crystal, and the semilocal search for the defect's structures."]}}